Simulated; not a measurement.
{"material": "amorphous SiO₂/largely crystalline HfO₂ with an oxide layer of 75% Sn and 25% Lu", "family": "dipole layers between amorphous silica and largely crystalline hafnia", "design": {"dopant": "Lu", "codopant": "Sn", "share": 75}, "added_cations_1e14_per_cm2": {"Lu": 1.81, "Sn": 5.44}, "method": "Learned potentials made this structure. NEP89 quenched the two films, and PET-MAD relaxed them, and then, with every mass set to 25 u, melted the middle of the stack at 5000 K, held it at 3200 K for 4.5 ps, cooled it to 1400 K in 9 ps and then to 100 K, and relaxed it. r²SCAN at 500 eV (PAW, Γ point, dipole correction) then relaxed it for up to 12 steps, towards 0.12 eV/Å. Atoms tagged 0 stayed where the potentials put them, and those tagged 2 moved as one body. The undoped stacks' and crystalline oxides' values were calculated beforehand in the DFT code, with the same PAW files. A threshold shift is the vacuum step of a blank, which is the same stack with a layer of HfO₂, less this stack's.", "check_against_measurements": "This method missed its check: for six elements, differences between mean shifts were 0.32 V off, where 0.25 was allowed and predicting no change gives 0.44. That supports a large change's direction, and not its size. The other quantities are unchecked. No measured shift was compared for Lu. No measured shift was compared for Sn.", "limits": "There is no silicon channel, gate metal or fixed charge, and the layer was put at the interface by hand. The potentials have no explicit long-range electrostatics. PET-MAD's energies favour large dipoles more than r²SCAN's do, so it probably exaggerates differences between layers. The slab's free faces can set its gap. The melt's height is fixed by an assumed volume for each oxide, which the added thickness mostly repeats.", "note": "This is one small glass. Its step scatters from glass to glass by 0.6 to 1.2 V, depending on the layer, so only the mean of many is a prediction. A state's shares are as the DFT code divides it among the atoms, and another division would give other shares.", "zero_of_the_shifts": "The blank only adds HfO₂ to HfO₂, which should shift nothing, yet its vacuum step lies 0.26 ± 0.05 V from that of the stack with no layer, for an unknown cause. So the zero of these shifts is unsure by about that much, and those from the blank were mostly more negative than the measured ones. This layer's mean shift is negative from the blank and positive from the stack with no layer, so the calculation doesn't show which way it moves a threshold.", "threshold_shift_of_all_cells_V": {"mean": -0.09, "standard_error": 0.071, "cells": 122, "mean_from_the_stack_with_no_layer": 0.162}, "r2SCAN": {"vacuum_step_hafnia_less_silica_eV": -1.752, "slab_gap_eV": 3.06, "highest_filled_state_shares": {"Si": 0.0, "O": 0.93, "Hf": 0.01, "Sn": 0.02, "Lu": 0.04}, "lowest_empty_state_shares": {"Si": 0.01, "O": 0.59, "Hf": 0.05, "Sn": 0.32, "Lu": 0.04}, "threshold_shift_V": 0.136, "largest_force_left_eV_per_angstrom": 1.502, "dopants": {"Lu": {"effective_coordination_number": 5.32, "oxygen_bond_angstrom": 2.262, "share_of_its_oxygens_on_Si": 0.3, "share_of_its_oxygens_on_Hf": 0.3}, "Sn": {"effective_coordination_number": 4.84, "oxygen_bond_angstrom": 2.029, "share_of_its_oxygens_on_Si": 0.27, "share_of_its_oxygens_on_Hf": 0.54}}, "Si_O_Si_bridges": 43, "oxygens_on_one_Si": 10, "O_O_bonds": 0}, "structure_from_the_learned_potentials": {"cell_angstrom": [10.5, 10.5, 29.0], "elements": "Si O Si O O O O O O Si O O O O Si Si O Si O Si O O O O Si O Si Si O O Si O O Si Si Si O O O Si O Si O O O Si Si Si Si O O O O O O O O O O O Si Si O O Si O O Si O O O O Hf O O O O O O O O O O O Hf Hf Hf O Hf O O O O O Hf Hf O O Hf O Hf O O O Hf O O O O Hf Hf O O Hf O O O O Hf Hf O O Hf Hf O O Hf O O Hf O O O Hf Hf O O O Hf O Hf O Hf O O Sn O O O O Sn O O Lu O O O Sn Sn Sn Sn O O Lu O O O", "tags": "11101010110010101110000110000110000010011010110111100110111000100001110011112122211211121222111221212222121122212221211121121112211112211221222211111111111111111111111", "positions_angstrom": [[6.456, 9.595, 10.82], [9.916, 1.509, 10.138], [2.584, 8.928, 11.327], [9.895, 1.526, 6.083], [5.929, 2.95, 12.465], [2.95, 8.216, 5.361], [7.058, 8.769, 12.077], [3.954, 6.67, 8.786], [9.072, 3.914, 11.539], [8.766, 2.422, 10.877], [7.539, 0.433, 5.314], [5.524, 9.154, 5.286], [1.642, 7.621, 11.582], [8.316, 4.594, 7.726], [7.405, 7.592, 13.176], [4.426, 3.384, 8.609], [3.733, 1.66, 12.268], [7.28, 4.24, 8.925], [1.772, 2.11, 10.649], [0.412, 2.685, 6.626], [1.203, 8.597, 7.272], [1.874, 0.763, 8.25], [1.94, 2.366, 6.21], [7.566, 5.446, 9.986], [8.569, 5.443, 11.27], [10.326, 4.081, 6.061], [7.068, 9.426, 5.756], [8.041, 10.284, 8.356], [0.317, 2.795, 8.255], [5.574, 8.574, 9.896], [2.157, 1.323, 12.073], [9.375, 7.399, 7.306], [2.1, 6.208, 6.855], [9.219, 7.242, 5.689], [4.06, 9.236, 6.015], [2.875, 1.327, 7.06], [8.667, 3.42, 17.117], [3.12, 4.274, 8.28], [8.546, 5.795, 5.364], [9.733, 3.579, 15.879], [8.638, 7.951, 14.151], [1.636, 7.568, 6.082], [7.73, 6.153, 12.45], [5.764, 4.244, 8.255], [7.617, 2.869, 9.771], [5.086, 1.988, 11.448], [8.265, 1.59, 6.191], [4.257, 8.255, 9.02], [0.687, 6.956, 10.453], [4.661, 2.84, 10.125], [7.712, 10.048, 9.889], [0.289, 7.352, 5.156], [3.415, 0.221, 6.016], [9.959, 6.227, 11.142], [2.992, 8.92, 9.768], [9.588, 9.929, 8.02], [6.198, 3.466, 15.082], [5.722, 0.511, 11.139], [7.502, 1.301, 15.168], [7.849, 1.303, 7.77], [10.303, 8.498, 8.07], [2.657, 5.803, 8.33], [1.49, 5.978, 9.442], [7.112, 9.356, 7.388], [8.732, 4.411, 6.182], [4.313, 8.902, 7.567], [8.168, 8.371, 5.155], [0.876, 1.711, 9.338], [1.81, 10.279, 11.669], [0.033, 8.165, 9.608], [4.19, 2.051, 7.706], [7.878, 3.098, 5.69], [2.427, 7.384, 19.81], [2.354, 6.091, 18.22], [0.778, 5.93, 20.22], [10.463, 2.081, 15.758], [0.691, 4.226, 23.844], [0.728, 8.473, 19.896], [4.192, 4.227, 23.844], [0.692, 9.476, 23.845], [9.444, 1.817, 21.835], [5.817, 5.984, 18.264], [0.481, 3.151, 19.603], [7.692, 9.475, 23.844], [7.661, 9.789, 18.494], [4.159, 4.746, 18.404], [5.984, 2.164, 19.654], [4.193, 9.475, 23.845], [9.108, 7.684, 16.072], [5.943, 9.793, 22.025], [5.941, 1.82, 21.835], [9.443, 9.792, 22.024], [5.891, 8.842, 18.23], [1.578, 1.542, 13.55], [0.8, 4.725, 18.37], [2.442, 8.325, 23.416], [4.189, 7.035, 23.782], [9.38, 0.69, 18.161], [9.443, 3.076, 23.417], [9.01, 3.882, 14.466], [4.193, 5.66, 22.314], [7.694, 4.226, 23.845], [7.695, 7.034, 23.785], [4.194, 1.786, 23.792], [9.438, 7.194, 19.768], [2.442, 4.544, 22.026], [8.042, 9.497, 16.426], [2.26, 0.734, 18.124], [9.443, 4.54, 22.022], [5.943, 3.075, 23.418], [9.443, 8.324, 23.416], [7.673, 0.661, 20.188], [0.692, 7.034, 23.789], [4.194, 0.413, 22.319], [2.437, 7.071, 21.831], [4.248, 0.73, 19.916], [0.693, 1.785, 23.791], [2.504, 3.507, 18.183], [5.905, 7.348, 19.737], [0.674, 9.89, 18.401], [2.444, 1.823, 21.837], [7.739, 3.244, 19.647], [9.334, 2.001, 19.76], [2.442, 3.077, 23.42], [0.646, 0.664, 20.142], [4.255, 3.248, 19.925], [2.456, 2.087, 19.639], [5.944, 4.543, 22.027], [5.943, 7.068, 21.833], [7.602, 4.906, 18.099], [4.332, 0.251, 16.48], [3.78, 5.532, 16.272], [7.698, 8.421, 19.98], [7.694, 0.41, 22.318], [0.692, 5.662, 22.315], [0.449, 10.091, 16.291], [4.107, 8.508, 19.917], [7.693, 1.784, 23.787], [0.694, 0.412, 22.318], [9.497, 5.621, 18.516], [7.695, 5.659, 22.316], [9.446, 7.068, 21.833], [5.942, 8.325, 23.415], [2.444, 9.796, 22.028], [9.456, 8.511, 18.162], [2.437, 7.088, 16.366], [7.952, 6.255, 16.636], [5.717, 3.432, 17.834], [7.62, 5.943, 20.122], [3.715, 2.529, 15.588], [4.135, 9.907, 18.292], [3.176, 8.325, 15.05], [8.331, 1.629, 12.229], [4.294, 4.282, 14.603], [6.414, 0.989, 18.007], [0.466, 4.473, 16.407], [3.933, 8.812, 12.206], [7.541, 2.761, 13.692], [5.606, 1.884, 16.292], [9.187, 0.576, 16.029], [4.178, 7.473, 13.586], [2.481, 8.633, 17.892], [6.065, 7.356, 14.062], [2.101, 1.137, 15.553], [0.509, 7.152, 16.16], [4.114, 5.941, 20.156], [3.6, 5.676, 13.264]]}, "structure_after_r2SCAN": {"cell_angstrom": [10.5, 10.5, 29.0], "elements": "Si O Si O O O O O O Si O O O O Si Si O Si O Si O O O O Si O Si Si O O Si O O Si Si Si O O O Si O Si O O O Si Si Si Si O O O O O O O O O O O Si Si O O Si O O Si O O O O Hf O O O O O O O O O O O Hf Hf Hf O Hf O O O O O Hf Hf O O Hf O Hf O O O Hf O O O O Hf Hf O O Hf O O O O Hf Hf O O Hf Hf O O Hf O O Hf O O O Hf Hf O O O Hf O Hf O Hf O O Sn O O O O Sn O O Lu O O O Sn Sn Sn Sn O O Lu O O O", "tags": "11101010110010101110000110000110000010011010110111100110111000100001110011112122211211121222111221212222121122212221211121121112211112211221222211111111111111111111111", "positions_angstrom": [[6.419, 9.543, 10.74], [9.887, 1.459, 10.085], [2.665, 8.736, 11.484], [9.895, 1.526, 6.083], [5.998, 2.836, 12.162], [2.95, 8.216, 5.361], [7.023, 8.786, 12.025], [3.954, 6.67, 8.786], [9.024, 3.785, 11.559], [8.702, 2.328, 10.844], [7.539, 0.433, 5.314], [5.524, 9.154, 5.286], [1.572, 7.534, 11.594], [8.316, 4.594, 7.726], [7.351, 7.622, 13.103], [4.426, 3.384, 8.609], [3.734, 1.678, 12.298], [7.281, 4.224, 8.923], [1.756, 1.851, 10.65], [0.412, 2.685, 6.626], [1.203, 8.597, 7.272], [1.874, 0.763, 8.25], [1.94, 2.366, 6.21], [7.542, 5.376, 10.044], [8.568, 5.333, 11.308], [10.326, 4.081, 6.061], [7.068, 9.426, 5.756], [8.041, 10.284, 8.356], [0.317, 2.795, 8.255], [5.607, 8.483, 9.836], [2.145, 1.232, 12.118], [9.375, 7.399, 7.306], [2.1, 6.208, 6.855], [9.219, 7.242, 5.689], [4.06, 9.236, 6.015], [2.875, 1.327, 7.06], [8.281, 2.422, 17.049], [3.12, 4.274, 8.28], [8.546, 5.795, 5.364], [9.228, 2.506, 15.704], [8.559, 8.149, 14.103], [1.636, 7.568, 6.082], [7.842, 6.179, 12.497], [5.764, 4.244, 8.255], [7.588, 2.825, 9.723], [5.036, 1.905, 11.307], [8.265, 1.59, 6.191], [4.236, 8.249, 9.023], [0.645, 6.903, 10.432], [4.507, 2.796, 10.091], [7.684, 10.062, 9.879], [0.289, 7.352, 5.156], [3.415, 0.221, 6.016], [9.973, 6.076, 11.092], [3.048, 8.924, 9.912], [9.588, 9.929, 8.02], [5.437, 2.403, 14.721], [5.522, 0.375, 11.026], [6.983, 0.371, 14.785], [7.849, 1.303, 7.77], [10.303, 8.498, 8.07], [2.657, 5.803, 8.33], [1.488, 5.966, 9.426], [7.112, 9.356, 7.388], [8.732, 4.411, 6.182], [4.313, 8.902, 7.567], [8.168, 8.371, 5.155], [0.839, 1.654, 9.299], [2.007, 10.104, 12.084], [0.005, 8.137, 9.612], [4.19, 2.051, 7.706], [7.878, 3.098, 5.69], [1.807, 6.436, 19.438], [1.692, 5.19, 17.825], [0.159, 4.97, 19.865], [9.75, 0.983, 15.274], [0.062, 3.24, 23.465], [0.09, 7.522, 19.551], [3.564, 3.24, 23.465], [0.063, 8.489, 23.466], [8.815, 0.831, 21.456], [5.208, 5.106, 17.853], [-0.136, 2.2, 19.341], [7.064, 8.488, 23.465], [7.046, 8.879, 18.157], [3.586, 3.775, 17.942], [5.416, 1.261, 19.343], [3.565, 8.489, 23.465], [8.562, 6.733, 15.861], [5.314, 8.806, 21.646], [5.312, 0.833, 21.456], [8.815, 8.806, 21.645], [5.252, 7.929, 17.916], [1.643, 1.818, 13.551], [0.178, 3.756, 18.094], [1.813, 7.338, 23.036], [3.56, 6.049, 23.403], [8.771, -0.312, 17.74], [8.815, 2.089, 23.038], [8.44, 3.166, 14.466], [3.564, 4.674, 21.935], [7.066, 3.239, 23.466], [7.066, 6.047, 23.406], [3.565, 0.799, 23.413], [8.852, 6.26, 19.41], [1.813, 3.558, 21.647], [7.308, 8.497, 16.208], [1.551, -0.06, 17.693], [8.815, 3.553, 21.643], [5.314, 2.088, 23.039], [8.815, 7.338, 23.037], [7.072, -0.287, 19.83], [0.064, 6.047, 23.41], [3.565, -0.573, 21.94], [1.808, 6.084, 21.452], [3.56, -0.256, 19.534], [0.065, 0.798, 23.411], [1.881, 2.634, 17.981], [5.272, 6.4, 19.366], [0.059, 8.969, 18.042], [1.816, 0.836, 21.458], [7.147, 2.306, 19.395], [8.716, 1.045, 19.304], [1.814, 2.09, 23.04], [0.042, -0.302, 19.773], [3.689, 2.265, 19.531], [1.841, 1.152, 19.321], [5.315, 3.556, 21.648], [5.315, 6.082, 21.454], [7.005, 4.001, 17.782], [3.71, -0.668, 16.112], [3.1, 4.496, 15.909], [7.114, 7.444, 19.576], [7.065, -0.576, 21.938], [0.063, 4.676, 21.936], [-0.085, 9.055, 15.944], [3.496, 7.537, 19.586], [7.064, 0.797, 23.408], [0.065, -0.574, 21.939], [8.931, 4.791, 18.062], [7.066, 4.673, 21.936], [8.817, 6.081, 21.454], [5.314, 7.339, 23.036], [1.815, 8.81, 21.648], [8.922, 7.506, 17.739], [1.833, 6.065, 15.963], [7.329, 5.289, 16.2], [5.301, 2.58, 17.546], [7.013, 4.966, 19.713], [3.153, 1.841, 15.87], [3.516, 8.941, 17.918], [2.849, 7.376, 14.961], [8.232, 1.34, 12.04], [3.48, 3.188, 14.108], [5.781, 0.059, 17.702], [0.083, 3.258, 16.121], [3.968, 8.32, 12.323], [7.111, 2.046, 13.573], [5.027, 0.949, 16.047], [8.613, -0.723, 15.363], [4.203, 6.85, 13.623], [1.841, 7.76, 17.602], [6.06, 7.3, 14.02], [1.553, 0.534, 15.544], [-0.085, 6.074, 15.628], [3.488, 4.958, 19.742], [3.793, 5.06, 13.112]]}, "run_times": ["melt and quench of 2 cells with the learned potential PET-MAD, 64 runs (167 atoms): 2,305 to 6,877 s each on 4 vCPUs (AMD EPYC, Intel Xeon).", "r²SCAN relaxation, 128 runs (167 atoms): 154 to 1,148 s each on 16 vCPUs (AMD EPYC, Intel Xeon).", "HSE06 single point, 4 runs (167 atoms): 559 to 958 s each on 16 vCPUs (AMD EPYC, Intel Xeon)."]}